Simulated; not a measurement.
{"formula": "C5H12CuIN2S", "space_group": "P-1", "property": "Bader charges", "method": {"name": "r²SCAN+rVV10, with Bader's analysis of the density", "program": "our DFT code", "known_error": "In our tests on over 100 crystals, our DFT code's and VASP's mean charges of an element differed by 0.01 e in the median, and by about 0.3 e at most, in perchlorates, where our DFT code's match a calculation with all the electrons."}, "notes": ["Sites are numbered by element in the order of the structure's list, and are given only where an element's atoms differ by 0.05 e or more.", "A Bader charge is not an oxidation state: in a salt it's usually smaller, and in an alloy it also counts how the atoms share the space.", "Our own script averages the atoms' charges, and gives any maximum of the density on a bond between two like atoms of a non-metal or metalloid to those atoms.", "The values leave out spin–orbit coupling.", "The remaining notes are on the crystal's structure and ground state.", "r²SCAN binds monovalent Cu in halides too weakly against divalent Cu and the metal, by 0.3 to 0.5 eV for each Cu atom in our tests against measurement. So it makes the real CuCl, CuBr and CuI unstable, and halides with less Cu too stable.", "r²SCAN+rVV10 puts Cu's and Ag's filled d levels too high, so such a compound's gap is typically 0.6 to 1.1 eV too narrow, and can close."], "values": {"mean_charges_e": {"N": -1.23, "H": 0.08, "Cu": 0.59, "C": 0.29, "S": 0.1, "I": -0.63}, "charges_of_unlike_sites_e": {"N1": -1.06, "N2": -1.39, "C1": 0.56, "C2": 0.22, "C3": 0.23, "C4": 0.22, "C5": 0.24}, "mean_basin_volumes_Å3": {"N": 13.4, "H": 6.2, "Cu": 14.4, "C": 9.4, "S": 26.4, "I": 49.1}}, "structure": {"cell": {"a": 5.83, "b": 7.522, "c": 11.265, "alpha": 103.64, "beta": 94.93, "gamma": 89.76}, "sites": [["N", "2i", 0.0206, 0.3124, 0.1802], ["N", "2i", 0.1046, 0.202, 0.5711], ["H", "2i", 0.0109, 0.9691, 0.8256], ["H", "2i", 0.029, 0.4075, 0.8147], ["H", "2i", 0.059, 0.253, -0.0095], ["H", "2i", 0.0612, 0.379, 0.3735], ["H", "2i", 0.2311, 0.83, 0.7531], ["H", "2i", 0.2309, 0.8801, 0.9165], ["H", "2i", 0.2406, 0.5106, 0.7469], ["H", "2i", 0.2408, 0.5622, 0.9104], ["H", "2i", 0.272, 0.4065, 0.0848], ["H", "2i", 0.2805, 0.167, 0.0811], ["H", "2i", 0.2794, 0.47, 0.3017], ["H", "2i", 0.2734, 0.2305, 0.3], ["Cu", "2i", 0.4057, 0.1072, 0.5978], ["C", "2i", 0.0879, 0.7918, 0.467], ["C", "2i", 0.1242, 0.8548, 0.8297], ["C", "2i", 0.1342, 0.5299, 0.8236], ["C", "2i", 0.1697, 0.2824, 0.076], ["C", "2i", 0.1705, 0.3511, 0.298], ["S", "2i", 0.3565, 0.7817, 0.5235], ["I", "2i", 0.4166, 0.8146, 0.1743]], "relaxed_in": "r²SCAN+rVV10", "starting_structure": "a measured one from the Crystallography Open Database"}, "ground_state": {"method": "r²SCAN+rVV10", "program": "our DFT code", "energy_above_hull_meV_per_atom": 159, "magnetic_order": "none"}, "notes_on_the_results": {"notes": ["The remaining notes are on the crystal's structure and ground state.", "Its volume ends 7% smaller than in the measured structure from which it began. The calculation leaves out thermal and zero-point expansion."]}, "run_times": {"this_property": ["Our DFT code, r²SCAN+rVV10 single point with Bader charges (44 atoms, 90 k-points): 34 s on 16 vCPUs (AMD EPYC)."]}}